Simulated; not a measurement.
{"formula": "Ca3In2O6", "space_group": "Pmc2_1", "property": "Raman spectrum", "method": {"name": "harmonic modes at Γ, from force constants, Born charges and Raman tensors by perturbation theory in r²SCAN, with Placzek's formula for a powder's areas at 532 nm and 300 K, off resonance", "program": "The DFT code, with our own scripts for the modes, their symmetries and their areas", "known_error": "In our tests on 40 insulators, half of 110 measured Raman lines were met within 1.4%, and nine in ten within 7%; the line of largest area was the one that is measured strongest in 8 of 10 crystals (whose spectra we took from memory), and no efficiency was set against a measured one."}, "notes": ["Strongest means of largest area. Widths aren't calculated, and a narrow line may stand taller.", "Only a few kinds of bond are examined in naming a mode's motion, so it may also stretch others.", "Polar modes are given at their transverse frequencies, with only the Raman area that is scattered within about 15 cm⁻¹ of those. Their longitudinal and oblique waves scatter at other frequencies, and are left out of the lines, the total and the shares.", "Stability away from Γ wasn't calculated.", "The remaining notes are on the crystal's structure and ground state.", "The gap in r²SCAN is typically 20 to 30% too narrow, by our tests."], "caution": "Some of these results are doubtful; see the notes after them.", "values": {"lines_allowed_by_symmetry": 129, "strongest_line_cm-1": 520, "strongest_line_percent_of_area": 22, "strongest_line_efficiency_1e-9_per_cm_per_sr": 55, "total_efficiency_1e-9_per_cm_per_sr": 250, "lines": [{"frequency_cm-1": 43, "symmetry": "A2", "area_percent_of_strongest": null, "kinetic_energy_and_motion": "In 62%, Ca 20%, O 18%"}, {"frequency_cm-1": 57, "symmetry": "A1", "area_percent_of_strongest": 13, "kinetic_energy_and_motion": "In 52%, O 25%, Ca 23%"}, {"frequency_cm-1": 59, "symmetry": "A2", "area_percent_of_strongest": 5, "kinetic_energy_and_motion": "In 76%, O 17%"}, {"frequency_cm-1": 66, "symmetry": "B1", "area_percent_of_strongest": 3, "kinetic_energy_and_motion": "In 84%"}, {"frequency_cm-1": 73, "symmetry": "B2", "area_percent_of_strongest": 9, "kinetic_energy_and_motion": "In 73%, O 16%"}, {"frequency_cm-1": 76, "symmetry": "A1", "area_percent_of_strongest": 19, "kinetic_energy_and_motion": "In 54%, Ca 27%, O 19%"}, {"frequency_cm-1": 80, "symmetry": "A2", "area_percent_of_strongest": "<1", "kinetic_energy_and_motion": "In 77%"}, {"frequency_cm-1": 85, "symmetry": "B1", "area_percent_of_strongest": "<1", "kinetic_energy_and_motion": "In 84%"}, {"frequency_cm-1": 88, "symmetry": "A1", "area_percent_of_strongest": "<1", "kinetic_energy_and_motion": "In 66%, Ca 17%, O 16%"}, {"frequency_cm-1": 98, "symmetry": "B2", "area_percent_of_strongest": 1, "kinetic_energy_and_motion": "In 71%, O 21%"}, {"frequency_cm-1": 100, "symmetry": "A2", "area_percent_of_strongest": "<1", "kinetic_energy_and_motion": "In 76%, Ca 16%"}, {"frequency_cm-1": 101, "symmetry": "B1", "area_percent_of_strongest": 2, "kinetic_energy_and_motion": "In 83%"}, {"frequency_cm-1": 108, "symmetry": "A1", "area_percent_of_strongest": 10, "kinetic_energy_and_motion": "In 58%, Ca 29%"}, {"frequency_cm-1": 113, "symmetry": "A1", "area_percent_of_strongest": 6, "kinetic_energy_and_motion": "In 63%, Ca 25%"}, {"frequency_cm-1": 114, "symmetry": "B2", "area_percent_of_strongest": 3, "kinetic_energy_and_motion": "In 66%, Ca 23%"}, {"frequency_cm-1": 118, "symmetry": "B1", "area_percent_of_strongest": 2, "kinetic_energy_and_motion": "Ca 77%"}, {"frequency_cm-1": 120, "symmetry": "A2", "area_percent_of_strongest": 2, "kinetic_energy_and_motion": "Ca 74%, In 16%"}, {"frequency_cm-1": 120, "symmetry": "B2", "area_percent_of_strongest": "<1", "kinetic_energy_and_motion": "In 64%, Ca 23%"}, {"frequency_cm-1": 125, "symmetry": "B2", "area_percent_of_strongest": "<1", "kinetic_energy_and_motion": "In 59%, Ca 27%"}, {"frequency_cm-1": 128, "symmetry": "B2", "area_percent_of_strongest": "<1", "kinetic_energy_and_motion": "Ca 47%, In 36%, O 17%"}, {"frequency_cm-1": 128, "symmetry": "A2", "area_percent_of_strongest": "<1", "kinetic_energy_and_motion": "Ca 78%"}, {"frequency_cm-1": 128, "symmetry": "A1", "area_percent_of_strongest": 1, "kinetic_energy_and_motion": "Ca 42%, In 41%, O 16%"}, {"frequency_cm-1": 131, "symmetry": "B1", "area_percent_of_strongest": "<1", "kinetic_energy_and_motion": "Ca 70%, In 25%"}, {"frequency_cm-1": 134, "symmetry": "A1", "area_percent_of_strongest": "<1", "kinetic_energy_and_motion": "Ca 46%, In 36%, O 18%"}, {"frequency_cm-1": 137, "symmetry": "B2", "area_percent_of_strongest": "<1", "kinetic_energy_and_motion": "In 53%, Ca 31%, O 16%"}, {"frequency_cm-1": 140, "symmetry": "B1", "area_percent_of_strongest": "<1", "kinetic_energy_and_motion": "Ca 77%, O 19%"}, {"frequency_cm-1": 141, "symmetry": "A2", "area_percent_of_strongest": "<1", "kinetic_energy_and_motion": "Ca 63%, In 23%"}, {"frequency_cm-1": 143, "symmetry": "A2", "area_percent_of_strongest": 2, "kinetic_energy_and_motion": "Ca 70%, O 18%"}, {"frequency_cm-1": 144, "symmetry": "B2", "area_percent_of_strongest": "<1", "kinetic_energy_and_motion": "Ca 48%, In 40%"}, {"frequency_cm-1": 145, "symmetry": "B1", "area_percent_of_strongest": "<1", "kinetic_energy_and_motion": "Ca 76%"}, {"frequency_cm-1": 159, "symmetry": "B1", "area_percent_of_strongest": "<1", "kinetic_energy_and_motion": "Ca 83%"}, {"frequency_cm-1": 161, "symmetry": "A2", "area_percent_of_strongest": "<1", "kinetic_energy_and_motion": "Ca 87%"}, {"frequency_cm-1": 162, "symmetry": "A1", "area_percent_of_strongest": 8, "kinetic_energy_and_motion": "In 64%, O 20%, Ca 16%"}, {"frequency_cm-1": 163, "symmetry": "B2", "area_percent_of_strongest": 3, "kinetic_energy_and_motion": "Ca 77%"}, {"frequency_cm-1": 166, "symmetry": "A1", "area_percent_of_strongest": 8, "kinetic_energy_and_motion": "Ca 43%, In 33%, O 24%"}, {"frequency_cm-1": 172, "symmetry": "B1", "area_percent_of_strongest": 3, "kinetic_energy_and_motion": "Ca 86%"}, {"frequency_cm-1": 172, "symmetry": "A1", "area_percent_of_strongest": 4, "kinetic_energy_and_motion": "Ca 51%, In 32%, O 17%"}, {"frequency_cm-1": 172, "symmetry": "A2", "area_percent_of_strongest": "<1", "kinetic_energy_and_motion": "Ca 87%"}, {"frequency_cm-1": 175, "symmetry": "B2", "area_percent_of_strongest": "<1", "kinetic_energy_and_motion": "Ca 53%, In 28%, O 18%"}, {"frequency_cm-1": 181, "symmetry": "B2", "area_percent_of_strongest": 3, "kinetic_energy_and_motion": "Ca 50%, O 29%, In 21%"}, {"frequency_cm-1": 208, "symmetry": "B2", "area_percent_of_strongest": "<1", "kinetic_energy_and_motion": "Ca 69%, O 23%"}, {"frequency_cm-1": 208, "symmetry": "A1", "area_percent_of_strongest": 2, "kinetic_energy_and_motion": "Ca 62%, O 20%, In 18%"}, {"frequency_cm-1": 213, "symmetry": "A1", "area_percent_of_strongest": 7, "kinetic_energy_and_motion": "Ca 48%, In 30%, O 22%"}, {"frequency_cm-1": 214, "symmetry": "B2", "area_percent_of_strongest": 6, "kinetic_energy_and_motion": "Ca 43%, O 34%, In 22%"}, {"frequency_cm-1": 225, "symmetry": "A1", "area_percent_of_strongest": 5, "kinetic_energy_and_motion": "Ca 60%, O 24%, In 15%"}, {"frequency_cm-1": 230, "symmetry": "B2", "area_percent_of_strongest": 2, "kinetic_energy_and_motion": "Ca 52%, O 33%, In 15%"}, {"frequency_cm-1": 233, "symmetry": "A1", "area_percent_of_strongest": 3, "kinetic_energy_and_motion": "Ca 63%, O 21%, In 16%"}, {"frequency_cm-1": 238, "symmetry": "A1", "area_percent_of_strongest": 1, "kinetic_energy_and_motion": "O 49%, Ca 35%, In 15%"}, {"frequency_cm-1": 242, "symmetry": "A1", "area_percent_of_strongest": 4, "kinetic_energy_and_motion": "Ca 51%, O 42%"}, {"frequency_cm-1": 245, "symmetry": "B1", "area_percent_of_strongest": "<1", "kinetic_energy_and_motion": "O 97%; stretches In–O"}, {"frequency_cm-1": 246, "symmetry": "A2", "area_percent_of_strongest": "<1", "kinetic_energy_and_motion": "O 97%; stretches In–O"}, {"frequency_cm-1": 253, "symmetry": "B2", "area_percent_of_strongest": "<1", "kinetic_energy_and_motion": "Ca 55%, O 24%, In 20%"}, {"frequency_cm-1": 257, "symmetry": "A1", "area_percent_of_strongest": 5, "kinetic_energy_and_motion": "Ca 75%, O 18%"}, {"frequency_cm-1": 260, "symmetry": "B2", "area_percent_of_strongest": "<1", "kinetic_energy_and_motion": "Ca 69%, O 18%"}, {"frequency_cm-1": 263, "symmetry": "B2", "area_percent_of_strongest": "<1", "kinetic_energy_and_motion": "Ca 51%, O 46%"}, {"frequency_cm-1": 267, "symmetry": "A1", "area_percent_of_strongest": 2, "kinetic_energy_and_motion": "Ca 73%, O 18%"}, {"frequency_cm-1": 281, "symmetry": "B2", "area_percent_of_strongest": 3, "kinetic_energy_and_motion": "Ca 63%, O 22%, In 16%"}, {"frequency_cm-1": 282, "symmetry": "B1", "area_percent_of_strongest": "<1", "kinetic_energy_and_motion": "O 95%; stretches In–O"}, {"frequency_cm-1": 282, "symmetry": "A2", "area_percent_of_strongest": "<1", "kinetic_energy_and_motion": "O 95%; stretches In–O"}, {"frequency_cm-1": 292, "symmetry": "A1", "area_percent_of_strongest": "<1", "kinetic_energy_and_motion": "O 51%, Ca 45%"}, {"frequency_cm-1": 295, "symmetry": "B2", "area_percent_of_strongest": "<1", "kinetic_energy_and_motion": "O 76%, Ca 15%"}, {"frequency_cm-1": 299, "symmetry": "A1", "area_percent_of_strongest": "<1", "kinetic_energy_and_motion": "O 52%, Ca 40%"}, {"frequency_cm-1": 304, "symmetry": "A2", "area_percent_of_strongest": "<1", "kinetic_energy_and_motion": "O 88%; stretches In–O"}, {"frequency_cm-1": 304, "symmetry": "B1", "area_percent_of_strongest": "<1", "kinetic_energy_and_motion": "O 88%; stretches In–O"}, {"frequency_cm-1": 306, "symmetry": "A1", "area_percent_of_strongest": "<1", "kinetic_energy_and_motion": "O 49%, Ca 34%, In 17%"}, {"frequency_cm-1": 307, "symmetry": "B2", "area_percent_of_strongest": "<1", "kinetic_energy_and_motion": "Ca 59%, O 35%"}, {"frequency_cm-1": 310, "symmetry": "B2", "area_percent_of_strongest": 2, "kinetic_energy_and_motion": "Ca 61%, O 29%"}, {"frequency_cm-1": 312, "symmetry": "A1", "area_percent_of_strongest": 7, "kinetic_energy_and_motion": "O 50%, Ca 45%"}, {"frequency_cm-1": 318, "symmetry": "A2", "area_percent_of_strongest": "<1", "kinetic_energy_and_motion": "O 89%; stretches In–O"}, {"frequency_cm-1": 320, "symmetry": "B1", "area_percent_of_strongest": "<1", "kinetic_energy_and_motion": "O 89%; stretches In–O"}, {"frequency_cm-1": 324, "symmetry": "B1", "area_percent_of_strongest": "<1", "kinetic_energy_and_motion": "O 88%; stretches In–O"}, {"frequency_cm-1": 326, "symmetry": "A2", "area_percent_of_strongest": "<1", "kinetic_energy_and_motion": "O 89%; stretches In–O"}, {"frequency_cm-1": 330, "symmetry": "B2", "area_percent_of_strongest": 2, "kinetic_energy_and_motion": "O 50%, Ca 30%, In 20%"}, {"frequency_cm-1": 332, "symmetry": "A2", "area_percent_of_strongest": 3, "kinetic_energy_and_motion": "O 89%"}, {"frequency_cm-1": 332, "symmetry": "A1", "area_percent_of_strongest": 3, "kinetic_energy_and_motion": "O 73%, Ca 19%"}, {"frequency_cm-1": 333, "symmetry": "B1", "area_percent_of_strongest": 3, "kinetic_energy_and_motion": "O 87%"}, {"frequency_cm-1": 337, "symmetry": "B2", "area_percent_of_strongest": 1, "kinetic_energy_and_motion": "O 76%, Ca 20%"}, {"frequency_cm-1": 338, "symmetry": "B1", "area_percent_of_strongest": "<1", "kinetic_energy_and_motion": "O 87%; stretches In–O"}, {"frequency_cm-1": 339, "symmetry": "A2", "area_percent_of_strongest": "<1", "kinetic_energy_and_motion": "O 79%, Ca 17%; stretches In–O"}, {"frequency_cm-1": 342, "symmetry": "B2", "area_percent_of_strongest": "<1", "kinetic_energy_and_motion": "O 74%, Ca 22%"}, {"frequency_cm-1": 343, "symmetry": "A1", "area_percent_of_strongest": 2, "kinetic_energy_and_motion": "O 52%, Ca 38%"}, {"frequency_cm-1": 345, "symmetry": "B1", "area_percent_of_strongest": 4, "kinetic_energy_and_motion": "O 88%"}, {"frequency_cm-1": 346, "symmetry": "A2", "area_percent_of_strongest": 1, "kinetic_energy_and_motion": "O 91%"}, {"frequency_cm-1": 349, "symmetry": "A1", "area_percent_of_strongest": 2, "kinetic_energy_and_motion": "O 75%; stretches In–O"}, {"frequency_cm-1": 349, "symmetry": "B2", "area_percent_of_strongest": 2, "kinetic_energy_and_motion": "O 51%, Ca 37%"}, {"frequency_cm-1": 351, "symmetry": "A2", "area_percent_of_strongest": 1, "kinetic_energy_and_motion": "O 88%"}, {"frequency_cm-1": 352, "symmetry": "B1", "area_percent_of_strongest": "<1", "kinetic_energy_and_motion": "O 87%; stretches In–O"}, {"frequency_cm-1": 353, "symmetry": "A1", "area_percent_of_strongest": 2, "kinetic_energy_and_motion": "O 76%, Ca 18%"}, {"frequency_cm-1": 356, "symmetry": "A1", "area_percent_of_strongest": 2, "kinetic_energy_and_motion": "O 57%, Ca 38%"}, {"frequency_cm-1": 358, "symmetry": "B2", "area_percent_of_strongest": 3, "kinetic_energy_and_motion": "O 76%, Ca 21%"}, {"frequency_cm-1": 361, "symmetry": "B1", "area_percent_of_strongest": "<1", "kinetic_energy_and_motion": "O 82%, Ca 18%"}, {"frequency_cm-1": 364, "symmetry": "A2", "area_percent_of_strongest": 8, "kinetic_energy_and_motion": "O 83%, Ca 16%"}, {"frequency_cm-1": 371, "symmetry": "A1", "area_percent_of_strongest": 4, "kinetic_energy_and_motion": "O 83%"}, {"frequency_cm-1": 374, "symmetry": "B2", "area_percent_of_strongest": 3, "kinetic_energy_and_motion": "O 88%"}, {"frequency_cm-1": 376, "symmetry": "A2", "area_percent_of_strongest": "<1", "kinetic_energy_and_motion": "O 91%"}, {"frequency_cm-1": 377, "symmetry": "B1", "area_percent_of_strongest": 1, "kinetic_energy_and_motion": "O 92%"}, {"frequency_cm-1": 380, "symmetry": "A1", "area_percent_of_strongest": 4, "kinetic_energy_and_motion": "O 90%; stretches In–O"}, {"frequency_cm-1": 381, "symmetry": "B2", "area_percent_of_strongest": 4, "kinetic_energy_and_motion": "O 86%; stretches In–O"}, {"frequency_cm-1": 385, "symmetry": "B2", "area_percent_of_strongest": "<1", "kinetic_energy_and_motion": "O 90%; stretches In–O"}, {"frequency_cm-1": 389, "symmetry": "A2", "area_percent_of_strongest": "<1", "kinetic_energy_and_motion": "O 94%; stretches In–O"}, {"frequency_cm-1": 390, "symmetry": "B1", "area_percent_of_strongest": "<1", "kinetic_energy_and_motion": "O 94%; stretches In–O"}, {"frequency_cm-1": 393, "symmetry": "A1", "area_percent_of_strongest": 1, "kinetic_energy_and_motion": "O 87%; stretches In–O"}, {"frequency_cm-1": 399, "symmetry": "A1", "area_percent_of_strongest": 4, "kinetic_energy_and_motion": "O 88%; stretches In–O"}, {"frequency_cm-1": 399, "symmetry": "B2", "area_percent_of_strongest": 3, "kinetic_energy_and_motion": "O 84%"}, {"frequency_cm-1": 421, "symmetry": "B2", "area_percent_of_strongest": "<1", "kinetic_energy_and_motion": "O 91%"}, {"frequency_cm-1": 432, "symmetry": "A1", "area_percent_of_strongest": 1, "kinetic_energy_and_motion": "O 94%; stretches In–O"}, {"frequency_cm-1": 434, "symmetry": "B2", "area_percent_of_strongest": "<1", "kinetic_energy_and_motion": "O 97%; stretches In–O"}, {"frequency_cm-1": 437, "symmetry": "A1", "area_percent_of_strongest": 4, "kinetic_energy_and_motion": "O 96%; stretches In–O"}, {"frequency_cm-1": 445, "symmetry": "B2", "area_percent_of_strongest": 2, "kinetic_energy_and_motion": "O 94%; stretches In–O"}, {"frequency_cm-1": 452, "symmetry": "A1", "area_percent_of_strongest": 12, "kinetic_energy_and_motion": "O 93%; stretches In–O"}, {"frequency_cm-1": 467, "symmetry": "B2", "area_percent_of_strongest": "<1", "kinetic_energy_and_motion": "O 95%"}, {"frequency_cm-1": 482, "symmetry": "A1", "area_percent_of_strongest": 2, "kinetic_energy_and_motion": "O 92%"}, {"frequency_cm-1": 494, "symmetry": "A1", "area_percent_of_strongest": 19, "kinetic_energy_and_motion": "O 93%"}, {"frequency_cm-1": 495, "symmetry": "B2", "area_percent_of_strongest": "<1", "kinetic_energy_and_motion": "O 94%"}, {"frequency_cm-1": 498, "symmetry": "A1", "area_percent_of_strongest": 3, "kinetic_energy_and_motion": "O 95%; stretches In–O"}, {"frequency_cm-1": 504, "symmetry": "B2", "area_percent_of_strongest": "<1", "kinetic_energy_and_motion": "O 94%; stretches In–O"}, {"frequency_cm-1": 513, "symmetry": "B2", "area_percent_of_strongest": "<1", "kinetic_energy_and_motion": "O 92%"}, {"frequency_cm-1": 520, "symmetry": "A1", "area_percent_of_strongest": 100, "kinetic_energy_and_motion": "O 92%; stretches In–O"}, {"frequency_cm-1": 531, "symmetry": "A1", "area_percent_of_strongest": 5, "kinetic_energy_and_motion": "O 86%; stretches In–O"}, {"frequency_cm-1": 533, "symmetry": "B2", "area_percent_of_strongest": 1, "kinetic_energy_and_motion": "O 85%; stretches In–O"}, {"frequency_cm-1": 541, "symmetry": "B2", "area_percent_of_strongest": "<1", "kinetic_energy_and_motion": "O 88%; stretches In–O"}, {"frequency_cm-1": 541, "symmetry": "B2", "area_percent_of_strongest": 2, "kinetic_energy_and_motion": "O 87%; stretches In–O"}, {"frequency_cm-1": 542, "symmetry": "A1", "area_percent_of_strongest": 41, "kinetic_energy_and_motion": "O 88%; stretches In–O"}, {"frequency_cm-1": 554, "symmetry": "A1", "area_percent_of_strongest": 7, "kinetic_energy_and_motion": "O 93%; stretches In–O"}, {"frequency_cm-1": 559, "symmetry": "B2", "area_percent_of_strongest": 2, "kinetic_energy_and_motion": "O 86%; stretches In–O"}, {"frequency_cm-1": 588, "symmetry": "A1", "area_percent_of_strongest": 13, "kinetic_energy_and_motion": "O 92%; stretches In–O"}, {"frequency_cm-1": 592, "symmetry": "B2", "area_percent_of_strongest": 3, "kinetic_energy_and_motion": "O 89%; stretches In–O"}, {"frequency_cm-1": 600, "symmetry": "A1", "area_percent_of_strongest": 4, "kinetic_energy_and_motion": "O 89%; stretches In–O"}, {"frequency_cm-1": 619, "symmetry": "B2", "area_percent_of_strongest": 2, "kinetic_energy_and_motion": "O 89%; stretches In–O"}], "optical_modes_by_where_symmetry_allows_them": {"Raman": "22A2", "Raman and infrared": "43A1 + 21B1 + 43B2"}, "mean_electronic_permittivity": 3.9}, "structure": {"cell": {"a": 3.22, "b": 10.916, "c": 16.593}, "sites": [["Ca", "2a", 0, 0.1092, 0.0013], ["Ca", "2a", 0, 0.1312, 0.3954], ["Ca", "2a", 0, 0.3714, 0.6928], ["Ca", "2b", 0.5, 0.1533, 0.1881], ["Ca", "2b", 0.5, 0.3405, 0.903], ["Ca", "2b", 0.5, 0.3868, 0.5], ["In", "2a", 0, 0.0972, 0.7735], ["In", "2a", 0, 0.3824, 0.088], ["In", "2a", 0, 0.4002, 0.3122], ["In", "2b", 0.5, 0.1261, 0.5937], ["O", "2a", 0, 0.0018, 0.1404], ["O", "2a", 0, 0.1995, 0.8792], ["O", "2a", 0, 0.2543, 0.5589], ["O", "2a", 0, 0.2952, 0.2063], ["O", "2a", 0, 0.4684, 0.9656], ["O", "2b", 0.5, 0.0396, 0.4799], ["O", "2b", 0.5, 0.033, 0.3018], ["O", "2b", 0.5, 0.2075, 0.7137], ["O", "2b", 0.5, 0.25, 0.0509], ["O", "2b", 0.5, 0.2954, 0.3728], ["O", "2b", 0.5, 0.4691, 0.7919], ["O", "2b", 0.5, 0.4896, 0.6198]], "relaxed_in": "r²SCAN", "starting_structure": "a calculated one from the Materials Project"}, "ground_state": {"method": "r²SCAN", "program": "dft", "energy_above_hull_meV_per_atom": 30, "magnetic_order": "none"}, "notes_on_the_results": {"notes": ["Its lines under 50 cm⁻¹ aren't counted among the strongest, in the shares or in the efficiencies. They lie close to the laser's own line, and their areas go nearly as the inverse square of an unsure frequency. As calculated, and in percent of the strongest line above 50 cm⁻¹, the area is under 1 at 43 cm⁻¹.", "In the vibration at 520 cm⁻¹, with the largest move of an atom taken as 0.1 Å, the first-order changes of length include −0.03 to +0.07 Å for In–O (2.08 to 2.46 Å long, and changing most at 2.18) and −0.06 to +0.03 Å for Ca–O (2.25 to 2.65 Å long, and changing most at 2.54).", "For the three strongest lines above 50 cm⁻¹, the sites with at least 15% of the kinetic energy are: O11 (30%) and O12 (18%) in the A1 line at 520 cm⁻¹; O9 (29%) and O6 (19%) in the A1 line at 542 cm⁻¹; In3 (32%) and In1 (21%) in the A1 line at 76 cm⁻¹. An element's sites are numbered in the structure's order.", "With a least direct gap of only 2.84 eV in r²SCAN, the Raman strengths are rough, and in our test a gap of 1.2 eV gave ZnO the wrong strongest line. They grow fast as a gap narrows, so any error in the gap shows in them, and a laser of 2.33 eV that is near the real gap, or above it, gives other strengths, by resonance."]}, "run_times": {"this_property": ["r²SCAN DFPT Γ-point phonons, permittivity and Born charges with their ground state (44 atoms, 28 k-points, further k-points of its own for the field's response): 5.3 min on 16 vCPUs (AMD EPYC).", "r²SCAN DFPT Raman tensors and χ⁽²⁾ with their ground state (44 atoms, 42 k-points, 54-point k-mesh for the density and further k-points of its own for the field's response): 15 min on 16 vCPUs (Intel Xeon).", "Together these used 5.4 vCPU-hours."]}}